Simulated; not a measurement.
{"formula": "Ce2Pt2Cd", "space_group": "P4/mbm", "property": "magnetic ground state among collinear orders", "method": {"name": "r²SCAN", "program": "dft", "known_error": "On compounds of Ce, Yb and the actinides in our tests, it told rightly whether a magnet has a net moment or is an antiferromagnet in 29 of 41, and gave moments to 30 of 43 that have no magnetic order."}, "notes": ["The moments are spins alone, and a site's is that within a sphere whose radius is about 0.4 of its atom's shortest bond.", "The values with spin–orbit coupling rest on a further run, with no atom moved and the spins started along c. All the others leave it out. A small change in Ce's spin doesn't show that the coupling matters little.", "r²SCAN leaves the 4f electron of trivalent Ce at the Fermi level, which can make an insulator a metal. A partly filled 4f shell has several states in r²SCAN, and a calculation can end in one that is up to 0.1 eV per atom above the lowest.", "r²SCAN can give a metal moments that are too large, or that the real one lacks, and can choose the wrong order.", "The moment on Ce is the spin alone, without the orbital moment, which opposes the spin and is usually larger."], "caution": "Some of these results are doubtful; see the notes after them.", "structure": {"cell": {"a": 7.837, "c": 3.839}, "sites": [["Ce", "4g", 0.1709, 0.6709, 0], ["Pt", "4h", 0.3678, 0.8678, 0.5], ["Cd", "2b", 0, 0, 0.5]], "relaxed_in": "r²SCAN", "starting_structure": "a calculated one from the Materials Project"}, "values": {"magnetic_order": "antiferromagnetic", "kind_of_order_is_decided_in_this_method": false, "net_moment_μB_per_formula_unit": 0.0, "site_moments_μB": {"Ce": [0.85, -0.85]}, "with_spin_orbit": {"sizes_of_spin_moments_μB": {"Ce": 0.8}}, "without_it_on_the_same_k_points": {"sizes_of_spin_moments_μB": {"Ce": 0.85}}, "list_of_orders_from_another_structure_or_filling": [{"order": "the ground state's order (spins opposed in all of the Ce–Ce pairs at 3.80 Å, all at 3.82 Å, half at 4.10 Å and all at 5.80 Å)", "energy_meV_per_magnetic_atom": -43}, {"order": "spins opposed in all of the Ce–Ce pairs at 3.80 Å, all at 3.82 Å, half at 4.10 Å and none at 5.80 Å", "energy_meV_per_magnetic_atom": -42}, {"order": "spins opposed in all of the Ce–Ce pairs at 3.80 Å, none at 3.82 Å, half at 4.10 Å and all at 5.80 Å", "energy_meV_per_magnetic_atom": -37}, {"order": "spins opposed in all of the Ce–Ce pairs at 3.80 Å, none at 3.82 Å, half at 4.10 Å and none at 5.80 Å", "energy_meV_per_magnetic_atom": -34}, {"order": "parallel spins", "energy_meV_per_magnetic_atom": 0}]}, "ground_state": {"method": "r²SCAN", "program": "dft", "energy_above_hull_meV_per_atom": 0}, "notes_on_the_results": {"notes": ["By their coarse meshes of k-points, the list's energies can be several meV off.", "The magnetic order is undecided, since the lowest states are too close to rank with confidence. One of them has a net moment of 1.9 μB per formula unit, and the values are for another. Spins are opposed in all of the Ce–Ce pairs at 3.79 Å and in all at 3.84 Å.", "This is the lowest state found from 12 collinear starts. The list's distances and energies, per Ce, are from rougher runs with fewer k-points, on the structure to which parallel spins first relaxed. With the two compared states relaxed and with the full k-points, this state lies 2.2 meV per Ce below parallel spins. The list leaves out further states, from −19.7 up.", "Parallel spins gain 40 meV per Ce by a distortion that changes the crystal's symmetry, to which an opposed order led, and the comparison allows for that. Much of that gain may come from another filling of the f orbitals, and not from the atoms' moves.", "In its magnetic order, a distortion shifts atoms by up to 0.01 Å, which is averaged out in the structure that is given.", "The list is from before parallel spins gained 40 meV per Ce, so its differences hold much of that gain, and aren't couplings of the spins."]}}